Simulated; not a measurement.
{"formula": "AlSb", "space_group": "F-43m", "property": "the gap in a hybrid made for molecules, with unscreened exchange at long range", "method": {"name": "a long-range corrected hybrid, starting from the crystal as relaxed in r²SCAN+rVV10", "program": "dft", "settings": {"hybrid": "CAM-B3LYP"}, "run_in": "CAM-B3LYP", "as_run": ["The DFT code calculated the crystal as relaxed in r²SCAN+rVV10, with no atom moved, in CAM-B3LYP, which has 19% exact exchange at short range and 65% at long range, with parameters fitted to molecules."], "in_general": "CAM-B3LYP (Yanai et al., 2004) and LC-ωPBE (Vydrov and Scuseria, 2006) lack a crystal's screening. Spin–orbit coupling and zero-point motion are left out. Allowing for those, in our tests CAM-B3LYP's gaps were 1 to 3 eV too wide in semiconductors and main-group oxides, and LC-ωPBE's 4 to 5, reaching 5 and 7 with partly filled d shells. CAM-B3LYP was within about 1 eV in alkali halides and alkaline-earth fluorides. The DFT code gives the levels and the moments. Our own scripts find the band edges, taking levels between the k-mesh's points from a like hybrid of shorter range."}, "notes": ["The DFT code calculated the crystal as relaxed in r²SCAN+rVV10, with no atom moved, in CAM-B3LYP, which has 19% exact exchange at short range and 65% at long range, with parameters fitted to molecules."], "structure": {"cell": {"a": 6.159}, "sites": [["Al", "4a", 0, 0, 0], ["Sb", "4c", 0.25, 0.25, 0.25]], "relaxed_in": "r²SCAN+rVV10", "starting_structure": "a measured one from the Crystallography Open Database"}, "values": {"band_gap_by_CAM-B3LYP_in_eV": 4.29}, "notes_on_the_results": {"notes": ["Band gap (CAM-B3LYP): 4.29 eV, indirect, from Γ to a point near k = (0.89, 0, 0). The least direct gap is 4.69 eV, at Γ. r²SCAN+rVV10's own gap is 1.44 eV, and its least direct gap is 2.09 eV. Here k is in the reciprocal axes of the conventional cell."]}, "run_times": {"this_calculation": ["CAM-B3LYP single point (2 atoms, 6×6×6 k-mesh): 4 s on 16 vCPUs (Intel Xeon).", "The DFT code, double-range-separated hybrid single point with band energies (2 atoms, 6×6×6 k-mesh, bands at 3 k-points): 7 s on 16 vCPUs (Intel Xeon).", "Together these used 2.9 vCPU-minutes."]}}